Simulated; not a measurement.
{"formula": "PdPtF6", "space_group": "R-3", "property": "dielectric response", "method": {"name": "r²SCAN finite displacements for the vibrations and the Born charges, by forces and Berry phases, and HSE06 perturbation theory for the electronic permittivity, at 0 K, in its magnetic order", "program": "dft", "known_error": "In our tests of this method on magnetic insulators in which HSE06 gave a value, most of them with a U, the electronic permittivity was typically 5% from the measured one (12 crystals, whose mean errors reached 10%), and the static one typically 7% (15, many measured at room temperature, whose mean errors reached 21%), but no tested crystal had a moment on a 4d or 5d metal."}, "notes": ["Perturbation theory here doesn't take r²SCAN with spin, so the electronic permittivity is HSE06's, on the same structure.", "The indices and the reflectance, at normal incidence, hold well below the gap and above the vibrations, and the polarisability is by Clausius and Mossotti's relation. A single permittivity is a mean over directions, and the single index and the reflectance follow from the mean electronic permittivity. The principal indices are listed lowest first, and the birefringence is their spread.", "Tensors have x along a and y in the plane of a and b, and a Born tensor is that of the atom at its site's listed position, with a row for each direction of the field.", "The listed frequencies are harmonic, at Γ and transverse, with each degenerate set given once. Stability away from Γ wasn't calculated.", "The values leave out spin–orbit coupling.", "The remaining notes are on the crystal's structure and ground state.", "With spin–orbit coupling a gap in r²SCAN is usually too narrow, so it needn't be nearer the real one than the gap without.", "r²SCAN can choose the wrong magnetic order, or give one to a crystal that really has none."], "caution": "The crystal's structure or ground state is in some doubt; see the notes after the results.", "structure": {"cell": {"a": 5.04, "c": 14.29}, "sites": [["Pd", "3a", 0, 0, 0], ["Pt", "3b", 0, 0, 0.5], ["F", "18f", 0.0099, 0.319, 0.4206]], "relaxed_in": "r²SCAN", "starting_structure": "a measured one from the Crystallography Open Database"}, "values": {"static_permittivity": 4.99, "electronic_permittivity": 3.28, "ionic_permittivity": 1.71, "refractive_index": 1.81, "principal_refractive_indices": [1.788, 1.788, 1.857], "birefringence": 0.069, "reflectance_below_the_gap": 0.083, "electronic_polarisability_Å3_per_formula_unit": 10.8, "static_permittivity_tensor": [[4.72, 0, 0], [0, 4.72, 0], [0, 0, 5.54]], "electronic_permittivity_tensor": [[3.2, 0, 0], [0, 3.2, 0], [0, 0, 3.45]], "born_charges_e": [{"site": "Pd", "mean": 2.57, "tensor": [[2.45, 0.25, 0], [-0.25, 2.45, 0], [0, 0, 2.83]]}, {"site": "Pt", "mean": 3.2, "tensor": [[3.11, -0.9, 0], [0.9, 3.11, 0], [0, 0, 3.4]]}, {"site": "F", "mean": -0.96, "tensor": [[-0.94, 0.66, -0.72], [0.44, -0.91, 0.55], [-0.61, 0.7, -1.04]]}], "infrared_active_frequencies_cm-1": [166, 168, 216, 244, 345, 355, 552, 555], "permittivity_that_each_adds": [0.37, 0.32, 0.0, 0.0, 0.04, 0.09, 0.55, 0.33], "other_optical_frequencies_cm-1": [136, 202, 254, 266, 565, 568], "highest_polar_longitudinal_frequency_cm-1": 633}, "ground_state": {"method": "r²SCAN", "program": "dft", "energy_above_hull_meV_per_atom": 0, "magnetic_order": "ferromagnetic"}, "notes_on_the_results": {"notes": ["Of the 1.71 that the ions add to the mean permittivity, 0.55 comes from the vibration at 552 cm⁻¹ (kinetic energy 84% F and 16% Pt), 0.37 from that at 166 cm⁻¹ (61% Pd, 20% Pt and 19% F) and 0.33 from that at 555 cm⁻¹ (83% F and 17% Pt). The polar vibrations' mean frequency, weighted by what each adds and taken over inverse squares, is 245 cm⁻¹.", "The lowest optical vibration's kinetic energy is 100% F, and the highest one's 100% F.", "The structure's symmetry forbids piezoelectricity.", "For comparison, the crystal was relaxed again and calculated wholly in PBEsol, with a U of 3.5 eV on Pd. Its volume there is 0.5% larger. That gives a mean electronic permittivity of 4.28 and a static one of 6.12, with the lowest vibration at 130 cm⁻¹. That relaxation, and any run in PBEsol with phonons or Berry phases, count in this record's times, but not in its values.", "The remaining notes are on the crystal's structure and ground state.", "Without a U, the gap in r²SCAN of a compound with moments on an open d shell can be several times too narrow."]}, "run_times": {"this_property": ["r²SCAN finite-difference Γ-point phonons with their ground state (8 atoms, 162 k-points, spin-polarised): 76 s on 16 vCPUs (AMD EPYC).", "r²SCAN single point with Berry-phase polarisation (8 atoms, 6×6×6 k-mesh, spin-polarised): 25 s on 4 vCPUs (AMD EPYC).", "r²SCAN single point with Berry-phase polarisation, 8 runs (8 atoms, 6×6×6 k-mesh, spin-polarised): 23 to 27 s each on 16 vCPUs (AMD EPYC), summing to 3.3 min.", "HSE06 single point (8 atoms, 50 k-points, spin-polarised): 10 s on 16 vCPUs (AMD EPYC).", "HSE06 DFPT permittivity and Born charges with their ground state (8 atoms, 50 k-points, 72-point k-mesh for the field's response in a reduced basis, 3×3×3 k-mesh for the exact exchange in that response, spin-polarised): 14 min on 32 vCPUs (AMD EPYC).", "PBEsol+U single point, 2 runs (8 atoms, spin-polarised): 7 s (98 k-points) and 15 s (432 k-points) on 4 vCPUs (AMD EPYC).", "PBEsol+U relaxation (8 atoms, 98 k-points, spin-polarised, 7 steps): 14 s on 4 vCPUs (AMD EPYC).", "PBEsol+U single point with band energies, 2 runs (8 atoms, 432 k-points, spin-polarised): 9 s (bands at 10 k-points) and 18 s (bands at 91 k-points) on 4 vCPUs (AMD EPYC).", "PBEsol+U DFPT Γ-point phonons, permittivity and Born charges with their ground state (8 atoms, 162 k-points, 648-point k-mesh for the field's response in a reduced basis, spin-polarised): 4.5 min on 16 vCPUs (AMD EPYC).", "Together these used 10 vCPU-hours."]}}